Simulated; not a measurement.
{"series": "The ions of TaCl₄₋ₙ(OMe)ₙ, in the gas", "what_changes": "the number of Cl ligands that OMe replaces, n", "about": "These values are gathered from the members' own records, and the series may have further members that aren't given here. A pair of members is compared in the methods that have both. The methods disagree on it if two put it in opposite orders, each by more than any stated margin, and it's otherwise too close to tell if one is within that margin. Signs are counted likewise. A percentage is null where the mean size is within the margin. Agreement between methods doesn't show that they're right.", "quantities": [{"quantity": "the vertical ionisation energy, in eV", "methods_and_checks": ["Single points in PySCF, in a triple-zeta basis with diffuse functions (quadruple zeta for CCSD(T)), on ωB97X-D3(BJ) structures, with a shared spin–orbit shift and, unless the value is vertical, zero-point energy. A member may never have been made. The check that follows covers only the members that are marked as within it. On 24 measured vertical ionisation energies of transition metals' compounds (d⁰ and d¹⁰ halides and oxides, metallocenes and two carbonyls), ωB97M-V is off by a mean of 0.22 eV (2.3%), which passes the limit of 5% that was set beforehand, as do its trends."], "members": [{"member": "TaCl4", "ωB97M-V": 7.76, "PBE0-D3(BJ)": 7.63, "r²SCAN-D4": 7.49, "B2GP-PLYP-D3(BJ)": 7.47, "CCSD(T)": 7.55}, {"member": "TaCl3(OMe)", "ωB97M-V": 7.36, "PBE0-D3(BJ)": 7.24, "r²SCAN-D4": 7.12, "B2GP-PLYP-D3(BJ)": 7.08, "CCSD(T)": 7.16}, {"member": "Ta(OMe)4", "ωB97M-V": 6.56, "PBE0-D3(BJ)": 6.46, "r²SCAN-D4": 6.41, "B2GP-PLYP-D3(BJ)": 6.31}], "agreement": {"margin": 0.05, "all methods": {"on_each_member's_sign": {"agree": 3, "disagree": 0}, "on_each_pair's_order": {"agree": 3, "disagree": 0}}, "PBE0-D3(BJ) against ωB97M-V": {"on_each_member's_sign": {"agree": 3, "disagree": 0}, "on_each_pair's_order": {"agree": 3, "disagree": 0}, "mean_difference": -0.117, "mean_absolute_difference_as_percent_of_the_mean_size": 1.6, "mean_absolute_difference_in_changes_between_members_as_percent_of_their_mean_size": 2.5}, "r²SCAN-D4 against ωB97M-V": {"on_each_member's_sign": {"agree": 3, "disagree": 0}, "on_each_pair's_order": {"agree": 3, "disagree": 0}, "mean_difference": -0.22, "mean_absolute_difference_as_percent_of_the_mean_size": 3.0, "mean_absolute_difference_in_changes_between_members_as_percent_of_their_mean_size": 10.0}, "B2GP-PLYP-D3(BJ) against ωB97M-V": {"on_each_member's_sign": {"agree": 3, "disagree": 0}, "on_each_pair's_order": {"agree": 3, "disagree": 0}, "mean_difference": -0.273, "mean_absolute_difference_as_percent_of_the_mean_size": 3.8, "mean_absolute_difference_in_changes_between_members_as_percent_of_their_mean_size": 3.3}, "CCSD(T) against ωB97M-V": {"on_each_member's_sign": {"agree": 2, "disagree": 0}, "on_each_pair's_order": {"agree": 1, "disagree": 0}, "mean_difference": -0.205, "mean_absolute_difference_as_percent_of_the_mean_size": 2.7, "mean_absolute_difference_in_changes_between_members_as_percent_of_their_mean_size": 2.5}}}, {"quantity": "the adiabatic ionisation energy, in eV", "methods_and_checks": ["Single points in PySCF, in a triple-zeta basis with diffuse functions (quadruple zeta for CCSD(T)), on ωB97X-D3(BJ) structures, with a shared spin–orbit shift and, unless the value is vertical, zero-point energy. A member may never have been made. Each ion has the lowest form that any start reached. Other isomers weren't searched for, and may lie lower. The check that follows covers only the members that are marked as within it. On 23 measured adiabatic ionisation energies of transition metals' compounds (small oxides, carbonyls, Cp compounds and three monofluorides), ωB97M-V is off by a mean of 0.22 eV (2.9%), which passes the limit of 5% that was set beforehand, as do its trends."], "members": [{"member": "TaCl4", "ωB97M-V": 7.26, "PBE0-D3(BJ)": 7.13, "r²SCAN-D4": 7.02, "B2GP-PLYP-D3(BJ)": 7.02, "CCSD(T)": 7.13}, {"member": "TaCl3(OMe)", "ωB97M-V": 6.5, "PBE0-D3(BJ)": 6.4, "r²SCAN-D4": 6.31, "B2GP-PLYP-D3(BJ)": 6.27, "CCSD(T)": 6.38}, {"member": "Ta(OMe)4", "ωB97M-V": 4.5, "PBE0-D3(BJ)": 4.46, "r²SCAN-D4": 4.51, "B2GP-PLYP-D3(BJ)": 4.31}], "agreement": {"margin": 0.05, "all methods": {"on_each_member's_sign": {"agree": 3, "disagree": 0}, "on_each_pair's_order": {"agree": 3, "disagree": 0}}, "PBE0-D3(BJ) against ωB97M-V": {"on_each_member's_sign": {"agree": 3, "disagree": 0}, "on_each_pair's_order": {"agree": 3, "disagree": 0}, "mean_difference": -0.09, "mean_absolute_difference_as_percent_of_the_mean_size": 1.5, "mean_absolute_difference_in_changes_between_members_as_percent_of_their_mean_size": 3.3}, "r²SCAN-D4 against ωB97M-V": {"on_each_member's_sign": {"agree": 3, "disagree": 0}, "on_each_pair's_order": {"agree": 3, "disagree": 0}, "mean_difference": -0.14, "mean_absolute_difference_as_percent_of_the_mean_size": 2.4, "mean_absolute_difference_in_changes_between_members_as_percent_of_their_mean_size": 9.1}, "B2GP-PLYP-D3(BJ) against ωB97M-V": {"on_each_member's_sign": {"agree": 3, "disagree": 0}, "on_each_pair's_order": {"agree": 3, "disagree": 0}, "mean_difference": -0.22, "mean_absolute_difference_as_percent_of_the_mean_size": 3.6, "mean_absolute_difference_in_changes_between_members_as_percent_of_their_mean_size": 1.8}, "CCSD(T) against ωB97M-V": {"on_each_member's_sign": {"agree": 2, "disagree": 0}, "on_each_pair's_order": {"agree": 1, "disagree": 0}, "mean_difference": -0.125, "mean_absolute_difference_as_percent_of_the_mean_size": 1.8, "mean_absolute_difference_in_changes_between_members_as_percent_of_their_mean_size": 1.3}}}, {"quantity": "the adiabatic electron affinity, in eV", "methods_and_checks": ["Single points in PySCF, in a triple-zeta basis with diffuse functions (quadruple zeta for CCSD(T)), on ωB97X-D3(BJ) structures, with a shared spin–orbit shift and, unless the value is vertical, zero-point energy. A member may never have been made. Each ion has the lowest form that any start reached. Other isomers weren't searched for, and may lie lower. The check that follows covers only the members that are marked as within it. On 36 measured adiabatic electron affinities of transition metals' compounds (mostly oxides and carbonyls, with only two halides), ωB97M-V is off by a mean of 0.20 eV (9.8%), which passes the limit of 12% that was set beforehand, as do its trends."], "members": [{"member": "TaCl4", "note": "The singlet of TaCl4⁻ lies too close to its triplet to be sure of its spin.", "ωB97M-V": 1.92, "PBE0-D3(BJ)": 1.79, "r²SCAN-D4": 1.7, "B2GP-PLYP-D3(BJ)": 1.74, "CCSD(T)": 1.82}, {"member": "TaCl3(OMe)", "note": "In ωB97M-V, TaCl3(OMe)⁻ is a mixture of spins (⟨S²⟩ is 0.17, against 0.00 for a pure singlet), and no energy is corrected for that.", "ωB97M-V": 1.64, "PBE0-D3(BJ)": 1.41, "r²SCAN-D4": 1.43, "B2GP-PLYP-D3(BJ)": 1.49, "CCSD(T)": 1.71}, {"member": "Ta(OMe)4", "ωB97M-V": 0.74, "PBE0-D3(BJ)": 0.55, "r²SCAN-D4": 0.53, "B2GP-PLYP-D3(BJ)": 0.67}], "agreement": {"margin": 0.05, "all methods": {"on_each_member's_sign": {"agree": 3, "disagree": 0}, "on_each_pair's_order": {"agree": 3, "disagree": 0}}, "PBE0-D3(BJ) against ωB97M-V": {"on_each_member's_sign": {"agree": 3, "disagree": 0}, "on_each_pair's_order": {"agree": 3, "disagree": 0}, "mean_difference": -0.183, "mean_absolute_difference_as_percent_of_the_mean_size": 12.8, "mean_absolute_difference_in_changes_between_members_as_percent_of_their_mean_size": 8.5}, "r²SCAN-D4 against ωB97M-V": {"on_each_member's_sign": {"agree": 3, "disagree": 0}, "on_each_pair's_order": {"agree": 3, "disagree": 0}, "mean_difference": -0.213, "mean_absolute_difference_as_percent_of_the_mean_size": 14.9, "mean_absolute_difference_in_changes_between_members_as_percent_of_their_mean_size": 0.8}, "B2GP-PLYP-D3(BJ) against ωB97M-V": {"on_each_member's_sign": {"agree": 3, "disagree": 0}, "on_each_pair's_order": {"agree": 3, "disagree": 0}, "mean_difference": -0.133, "mean_absolute_difference_as_percent_of_the_mean_size": 9.3, "mean_absolute_difference_in_changes_between_members_as_percent_of_their_mean_size": 9.3}, "CCSD(T) against ωB97M-V": {"on_each_member's_sign": {"agree": 2, "disagree": 0}, "on_each_pair's_order": {"agree": 1, "disagree": 0}, "mean_difference": -0.015, "mean_absolute_difference_as_percent_of_the_mean_size": 4.8, "mean_absolute_difference_in_changes_between_members_as_percent_of_their_mean_size": 60.7}}}, {"quantity": "the peak of the total cross section for ionisation by electrons, in Å²", "methods_and_checks": ["The binary-encounter-Bethe (BEB) model, on PySCF's Hartree–Fock orbitals with its threshold moved to DFT's ionisation energy, or on G₀W₀'s levels from ωB97X-D3(BJ). Both have core potentials beyond Ne. On 1 measured peak cross section of a transition metal's compound, BEB on Hartree–Fock's levels is off by 0.30 Å² (2.0%), but that is too few to judge."], "members": [{"member": "TaCl4", "BEB on Hartree–Fock's levels": 15.6, "BEB on G₀W₀'s levels": 18.0}, {"member": "TaCl3(OMe)", "BEB on Hartree–Fock's levels": 17.0, "BEB on G₀W₀'s levels": 19.7}, {"member": "Ta(OMe)4", "BEB on Hartree–Fock's levels": 21.3, "BEB on G₀W₀'s levels": 25.2}], "agreement": {"BEB on G₀W₀'s levels against BEB on Hartree–Fock's levels": {"on_each_member's_sign": {"agree": 3, "disagree": 0}, "on_each_pair's_order": {"agree": 3, "disagree": 0}, "mean_difference": 3.0, "mean_absolute_difference_as_percent_of_the_mean_size": 16.7, "mean_absolute_difference_in_changes_between_members_as_percent_of_their_mean_size": 26.3}}}, {"quantity": "the mean static electronic polarisability, in Å³", "methods_and_checks": ["ωB97M-V without its VV10 term, in PySCF, with all electrons in x2c-TZVPPall and diffuse functions. The polarisability is the electronic part alone, from the dipole in small static fields. The check that follows covers only the members that are marked as within it. On 16 measured polarisabilities (of hydrides, halides, three metallocenes and OsO4), ωB97M-V is off by a mean of 0.31 Å³ (3.6%), which passes the limit of 6% that was set beforehand, as do its trends."], "members": [{"member": "TaCl4", "ωB97M-V": 14.7}, {"member": "TaCl3(OMe)", "ωB97M-V": 15.5}, {"member": "Ta(OMe)4", "ωB97M-V": 17.8}]}]}